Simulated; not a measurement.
{"formula": "BaTaO2N", "space_group": "P4/mmm", "property": "band gap", "method": {"name": "HSE06, without phonons or spin–orbit coupling, but for the values that name the coupling", "program": "dft", "known_error": "In our tests on 150 semiconductors to which it gave 1 to 4 eV, HSE06 missed the measured gap by 0.3 eV on average, and was up to about 1 eV too narrow in ionic ones."}, "notes": ["The change that spin–orbit coupling makes to the gap is from HSE06 made self-consistent with it.", "In our tests on 16 gaps under 4 eV, HSE06 with the coupling was 0.2 eV narrower than measured on average, and it can be 1 eV narrower in an ionic crystal."], "structure": {"cell": {"a": 4.101, "c": 4.104}, "sites": [["Ba", "1a", 0, 0, 0], ["Ta", "1d", 0.5, 0.5, 0.5], ["O", "2e", 0, 0.5, 0.5], ["N", "1c", 0.5, 0.5, 0]], "relaxed_in": "r²SCAN", "starting_structure": "a calculated one from the Materials Project"}, "values": {"band_gap_eV": 1.55, "gap_type": "direct", "valence_top_at": "Γ", "conduction_bottom_at": "Γ", "least_direct_gap_eV": 1.55, "band_gap_with_spin_orbit_eV": 1.44, "least_direct_gap_with_spin_orbit_eV": 1.44}, "measured": ["Measured on BaTaO2N (Pm-3m): band gap 1.88 eV (powder, UV-vis diffuse reflectance).", "Measured on BaTaO2N (cubic perovskite, Pm-3m): band gap 1.8 eV (powder, diffuse reflectance).", "Measured on BaTaO2N (cubic perovskite, Pm-3m): optical gap 1.86 eV (powder, 298 K, UV-vis diffuse reflectance)."], "ground_state": {"method": "r²SCAN", "program": "dft", "energy_above_hull_meV_per_atom": 76, "band_gap_eV": 0.72, "band_gap_with_spin_orbit_eV": 0.63, "magnetic_order": "none"}, "notes_on_the_results": {"notes": ["The remaining notes are on the crystal's structure and ground state.", "The crystal lies 76 meV per atom above another structure of this formula, one from our own calculations in space group P3_121."]}, "run_times": {"this_property": ["HSE06 single point with band energies (5 atoms, 250 k-points, bands at 4 k-points): 10 s on 16 vCPUs (AMD EPYC).", "HSE06 single point (5 atoms, 54 k-points): 4 s on 16 vCPUs (AMD EPYC).", "HSE06+SOC single point (5 atoms, 54 k-points): 12 s on 16 vCPUs (AMD EPYC).", "Together these used 6.9 vCPU-minutes."]}}